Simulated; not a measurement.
{"formula": "CaF2", "space_group": "Fm-3m", "property": "relaxed structure and ground state", "method": {"name": "PBE", "program": "VASP 6.6.1", "in_general": "The crystal is relaxed with density functional theory in VASP, a plane-wave PAW code, using PBE, a GGA functional, with spin. DFT starts from a learned potential's guess (PET-MAD or PET-OMat) where that lies near the starting structure, and from the starting structure too where the guess goes far. A few collinear magnetic orders are tried wherever a moment survives, and the relaxation keeps the starting symmetry unless such an order lowers it. All this is at 0 K, for perfectly ordered crystals, without zero-point energy, spin–orbit coupling, a Hubbard U or long-range dispersion forces. VASP gives the energies, forces and stresses, and our own optimiser moves the atoms and the cell, with the stress corrected for the finite cutoff."}, "structure": {"cell": {"a": 5.505}, "sites": [["Ca", "4a", 0, 0, 0], ["F", "8c", 0.25, 0.25, 0.25]], "relaxed_in": "PBE", "starting_structure": "a measured one from the Crystallography Open Database", "before_relaxation": {"space_group": "Fm-3m", "cell": {"a": 5.463}, "sites": [["Ca", "4a", 0, 0, 0], ["F", "8c", 0.25, 0.25, 0.25]]}}, "values": {"volume_Å3_per_atom": 13.9, "density_g_per_cm3": 3.11, "formation_energy_eV_per_atom": -3.924, "band_gap_eV": 7.15, "least_direct_gap_eV": 7.41, "magnetic_order": "none"}, "measured": ["Measured at 298 K: a = 5.463 Å (Schreyer et al., Journal of Applied Crystallography, 2014; COD 2300449). The relaxed volume is 2.3% larger."], "notes_on_the_results": {"notes": ["Relaxed CaF₂: space group Fm-3m, 3 atoms in the primitive cell, 13.90 Å³ per atom, 3.11 g/cm³", "Neighbours: Ca has 8 F at 2.38 Å [CaF₈ cube]. F has 4 Ca at 2.38 Å. The shortest Ca–Ca distance is 3.89 Å.", "Formation energy: −3.924 eV per atom, from fcc Ca (space group Fm-3m) and F₂ molecules.", "Magnetism: no moments survive from a start with parallel spins.", "Band gap (PBE): 7.15 eV, indirect, from X to Γ. The least direct gap is 7.41 eV, at Γ."]}, "run_times": {"this_calculation": ["VASP, PBE single point, 2 runs (3 atoms): 6 s (5×5×5 k-mesh, spin-polarised, light settings) and 9 s (8×8×8 k-mesh) on 16 vCPUs (AMD EPYC).", "The learned potential PET-OMat, finite-difference Hessian to precondition DFT's relaxation (3 atoms): 9 s on 4 vCPUs (AMD EPYC).", "VASP, PBE relaxation (3 atoms, 5×5×5 k-mesh, 2 steps): 6 s on 16 vCPUs (Intel Xeon).", "VASP, PBE single point with band energies (3 atoms, 6×6×6 k-mesh, bands at 80 k-points): 11 s on 16 vCPUs (AMD EPYC).", "Together these used 9.1 vCPU-minutes."]}}